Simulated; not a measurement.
{"formula": "Dy2S3", "space_group": "Pnma", "property": "relaxed structure and ground state", "method": {"name": "RPBE", "program": "our DFT code", "in_general": "The crystal is relaxed with density functional theory in our DFT code, a plane-wave PAW code, using RPBE, a GGA functional, with spin. DFT starts from a learned potential's guess (PET-MAD or PET-OMat) where that lies near the starting structure, and from the starting structure too where the guess goes far. A few collinear magnetic orders are tried wherever a moment survives, and the relaxation keeps the starting symmetry unless such an order lowers it. All this is at 0 K, for perfectly ordered crystals, without zero-point energy, spin–orbit coupling, a Hubbard U or long-range dispersion forces.", "caveats": ["Holding 4f in the core can leave false steps in formation energy against La and Lu, which keep it in the valence. We haven't measured them in RPBE. A frozen 4f shell overstates the lanthanides' contraction. In our r²SCAN tests against measured cells, insulators' volumes were typically 2% too large with Pr or Nd and 1 to 2% too small with Dy to Tm, against 0.5% too large with Y, La or Lu.", "Our PAW files hold the 4f electrons of Dy in the core, as those of a trivalent ion, so its 4f moments and levels are left out unless a method treats that shell by name."]}, "notes": ["Dy is calculated as trivalent, with its 4f electrons held in the core, so their moment and levels are left out. Its PAW file is pslibrary's, regenerated by Quantum ESPRESSO 7.5's atomic code with an added f projector that was set by agreement with VASP.", "Holding 4f in the core can leave false steps in formation energy against La and Lu, which keep it in the valence. We haven't measured them in RPBE. A frozen 4f shell overstates the lanthanides' contraction. In our r²SCAN tests against measured cells, insulators' volumes were typically 2% too large with Pr or Nd and 1 to 2% too small with Dy to Tm, against 0.5% too large with Y, La or Lu."], "values": {"volume_Å3_per_atom": 22.31, "density_g_per_cm3": 6.27, "formation_energy_eV_per_atom": -1.981, "band_gap_eV": 0.88, "least_direct_gap_eV": 0.92, "magnetic_order_without_4f_moments": "none"}, "structure": {"cell": {"a": 7.418, "b": 3.919, "c": 15.349}, "sites": [["Dy", "4c", 0.1389, 0.25, 0.2055], ["Dy", "4c", 0.2665, 0.25, 0.9579], ["S", "4c", 0.0129, 0.25, 0.3934], ["S", "4c", 0.1529, 0.25, 0.7817], ["S", "4c", 0.3778, 0.25, 0.5685]], "relaxed_in": "RPBE", "starting_structure": "a measured one from the Crystallography Open Database", "before_relaxation": {"space_group": "Pnma", "cell": {"a": 7.284, "b": 3.881, "c": 15.143}, "sites": [["Dy", "4c", 0.1406, 0.25, 0.2043], ["Dy", "4c", 0.2669, 0.25, 0.9571], ["S", "4c", 0.0093, 0.25, 0.3921], ["S", "4c", 0.1499, 0.25, 0.7816], ["S", "4c", 0.3754, 0.25, 0.567]]}}, "measured": ["Measured at an unlisted temperature: a = 7.284 Å, b = 3.881 Å and c = 15.143 Å (Meetsma et al., Acta Crystallographica C, 1991; COD 2000171). The relaxed volume is 4.2% larger. In the measured cell, the relaxed fractional coordinates put every atom within 0.04 Å of its measured place."], "notes_on_the_results": {"notes": ["Relaxed Dy₂S₃: space group Pnma, 20 atoms in the primitive cell, 22.31 Å³ per atom, 6.27 g/cm³", "Neighbours: Dy1 has 8 S at 2.76 to 3.16 Å. Dy2 has 7 S at 2.74 to 2.92 Å. S1 has 5 Dy at 2.74 to 3.16 Å. S2 has 5 Dy (2 at 2.76, 1 at 2.83 and 2 at 2.93 Å). S3 has 5 Dy (2 at 2.80, 2 at 2.88 and 1 at 2.91 Å). The shortest Dy–Dy distance is 3.92 Å.", "Formation energy: −1.981 eV per atom, from hcp Dy (space group P6_3/mmc) and orthorhombic S₈ (space group Fddd).", "Magnetism: no moments survive from a start with parallel spins. Dy's 4f moment is left out, since its 4f electrons are held in the core.", "Band gap (RPBE): 0.88 eV, indirect, from a point near k = (0.4, 0, 0) to Γ. The least direct gap is 0.92 eV, at Γ. Here k is in the reciprocal axes of the conventional cell."]}, "run_times": {"this_calculation": ["The learned potential PET-OMat, first guess at the structure, which DFT may not use (20 atoms): 9 s on 4 vCPUs (Intel Xeon).", "Our DFT code, RPBE single point, 3 runs (20 atoms): from 36 s (96 k-points) to 38 s (24 k-points, spin-polarised) on 4 vCPUs (Intel Xeon), summing to 1.8 min.", "Our DFT code, RPBE relaxation (20 atoms, 40 k-points, 9 steps): 3.8 min on 4 vCPUs (Intel Xeon).", "Our DFT code, RPBE single point with band energies (20 atoms, 48 k-points, bands at 87 k-points): 9 s on 16 vCPUs (AMD EPYC).", "Our DFT code, RPBE single point with band energies (20 atoms, 48 k-points, bands at 16 k-points): 23 s on 4 vCPUs (Intel Xeon).", "Together these used 27 vCPU-minutes."]}}